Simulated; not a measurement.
{"formula": "Ba3Pd4Sn2", "space_group": "C2/m", "property": "plasma frequency and Fermi velocity", "method": {"name": "r²SCAN", "program": "The DFT code and BoltzTraP2 26.3.1", "known_error": "In our tests on 28 metals, its plasma frequencies missed the measured ones by 13% in the median and were mostly too high, most of all in the magnets Fe and FeSn, at 1.7 and 2.6 times the measured."}, "notes": ["BoltzTraP2 interpolated the bands from 614 irreducible k-points. The sums over the Fermi surface are at 300 K, without spin–orbit coupling. The plasma frequency is Drude's, unscreened. All electrons are taken to have one mean free path λ, which isn't calculated. Correlations that make electrons heavier are left out."], "values": {"plasma_frequency_eV": 2.62, "rms_fermi_velocity_1e5_m_per_s": 3.68, "resistivity_times_mean_free_path_1e-16_ohm_m2": 28.5, "lowest_plasma_frequency_eV": 1.74, "highest_plasma_frequency_eV": 3.24, "resistivity_times_mean_free_path_along_best_axis_1e-16_ohm_m2": 19.1, "resistivity_times_mean_free_path_along_worst_axis_1e-16_ohm_m2": 59.2}, "structure": {"cell": {"a": 12.624, "b": 4.66, "c": 9.423, "beta": 110.19}, "sites": [["Ba", "2a", 0, 0, 0], ["Ba", "4i", 0.3693, 0, 0.3042], ["Pd", "4i", 0.1755, 0, 0.4411], ["Pd", "4i", 0.2748, 0, 0.9356], ["Sn", "4i", 0.3522, 0, 0.7027]], "relaxed_in": "r²SCAN", "starting_structure": "a calculated one from the Alexandria database"}, "ground_state": {"method": "r²SCAN", "program": "dft", "energy_above_hull_meV_per_atom": 80, "magnetic_order": "none"}, "notes_on_the_results": {"notes": ["The plasma frequency is 3.24 eV along b, 2.67 at 12° from c and 1.74 at 12° from the normal to the bc plane, with a root mean square of 2.62. On their own k-mesh, these sums have 0.56 states per eV and atom at the Fermi level.", "The resistivity times λ is 19.1 × 10⁻¹⁶ Ω m² along b, 27.6 at 19° from c and 59.2 at 19° from the normal to the bc plane, with a harmonic mean of 28.5.", "The remaining notes are on the crystal's structure and ground state.", "Another structure of this formula, one from Alexandria in space group C2/m too but with its atoms arranged differently, lies 34 meV per atom below the crystal."]}, "run_times": {"this_property": ["r²SCAN single point with band energies, 5 runs (9 atoms, 200 k-points): from 12 s (bands at 86 k-points) to 26 s (bands at 320 k-points) on 16 vCPUs, summing to 93 s.", "BoltzTraP2, band interpolation and Boltzmann transport, 3 runs (9 atoms, 5 bands): from 2 s (86 irreducible k-points) to 3 s (614 irreducible k-points) on 4 vCPUs (AMD EPYC), summing to 8 s.", "Together these used 25 vCPU-minutes."]}}